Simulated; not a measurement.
{"material": "amorphous SiO₂/largely crystalline HfO₂ with an oxide layer of Ge, at 3.6×10¹⁴ cations/cm²", "family": "thinner and thicker dipole layers between amorphous silica and largely crystalline hafnia", "design": {"dopant": "Ge", "codopant": null, "share": 50, "cations": 4}, "added_cations_1e14_per_cm2": {"Ge": 3.63}, "method": "Learned potentials made this structure. NEP89 quenched the two films, and PET-MAD relaxed them, and then, with every mass set to 25 u, melted the middle of the stack at 5000 K, held it at 3200 K for 4.5 ps, cooled it to 1400 K in 9 ps and then to 100 K, and relaxed it. r²SCAN at 500 eV (PAW, Γ point, dipole correction) then relaxed it for up to 12 steps, towards 0.12 eV/Å. Atoms tagged 0 stayed where the potentials put them, and those tagged 2 moved as one body. The undoped stacks' and crystalline oxides' values were calculated beforehand in the DFT code, with the same PAW files. A threshold shift is the vacuum step of a blank, which is the same stack with a layer of HfO₂, less this stack's. The blank's layer has as many cations as this one. What HSE06 adds to the blank is taken from a blank with eight. No cell was tested for whether bonds still join the silica to the hafnia.", "check_against_measurements": "At this dose the method failed its check. With La, Al and Y, mean shifts from the blank were 0.165 V off, where predicting no shift gives 0.166, though the three came out in the measured order. From the stack with no layer, which wasn't the check's zero, they were 0.05 V off. The measured values were interpolated or scaled from other doses, and the other elements and quantities are unchecked at this one. No measured shift was compared for Ge.", "limits": "There is no silicon channel, gate metal or fixed charge, and the layer was put at the interface by hand. The potentials have no explicit long-range electrostatics. PET-MAD's energies favour large dipoles more than r²SCAN's do, so it probably exaggerates differences between layers. The slab's free faces can set its gap. The melt's height is fixed by an assumed volume for each oxide, which the added thickness mostly repeats.", "note": "This is one small glass. Its step scatters from glass to glass by 0.6 to 1.2 V, depending on the layer, so only the mean of many is a prediction. A state's shares are as the DFT code divides it among the atoms, and another division would give other shares.", "zero_of_the_shifts": "The blank only adds HfO₂ to HfO₂, which should shift nothing, yet its vacuum step lies 0.21 ± 0.05 V from that of the stack with no layer, for an unknown cause. So the zero of these shifts is unsure by about that much, and those from the blank were mostly more negative than the measured ones.", "threshold_shift_of_all_cells_V": {"mean": 0.013, "standard_error": 0.075, "cells": 125, "mean_from_the_stack_with_no_layer": 0.232}, "left_out_of_the_mean_because": "the gap was under 0.2 eV", "r2SCAN": {"vacuum_step_hafnia_less_silica_eV": -3.787, "slab_gap_eV": 0.034, "highest_filled_state_shares": {"Si": 0.04, "O": 0.96, "Hf": 0.0, "Ge": 0.0}, "lowest_empty_state_shares": {"Si": 0.0, "O": 0.4, "Hf": 0.6, "Ge": 0.0}, "threshold_shift_V": 1.967, "largest_force_left_eV_per_angstrom": 0.087, "dopants": {"Ge": {"effective_coordination_number": 4.09, "oxygen_bond_angstrom": 1.764, "share_of_its_oxygens_on_Si": 0.43, "share_of_its_oxygens_on_Hf": 0.5}}, "Si_O_Si_bridges": 44, "oxygens_on_one_Si": 8, "O_O_bonds": 0}, "structure_from_the_learned_potentials": {"cell_angstrom": [10.5, 10.5, 28.0], "elements": "Si Si Si O O O O O Si O O O O O O O O O Si O Si O O O Si O O O O O Si O Si O O Si Si O Si Si Si O O O Si O O O Si O O Si O Si Si O O O O O O O O Si O O O Si Si O Si Si Hf O O Hf Hf O Hf O O O O O O Hf O Hf O Hf Hf O O Hf Hf O O O O Hf O O Hf O O O O Hf Hf Hf O Hf O O O O O Hf O O O O O Hf O Hf Hf O Hf O O O Hf O Hf O O O O O Hf O O O Ge O O Ge O O O O Ge O O Ge", "tags": "101000110010010110110100101010110101100011110110011011010001100101011000122122212221121222221212122211121121112211112121112121221111222221211121111111111111", "positions_angstrom": [[5.193, 9.511, 10.661], [5.356, 6.507, 6.002], [5.538, 1.576, 9.302], [4.18, 5.397, 5.841], [1.628, 4.806, 5.769], [1.114, 8.47, 7.936], [4.804, 2.305, 10.544], [4.924, 3.903, 12.544], [8.049, 5.33, 6.214], [6.78, 2.412, 8.667], [1.098, 1.156, 17.088], [6.089, 2.103, 6.15], [2.906, 4.525, 8.065], [3.065, 2.033, 12.586], [0.042, 10.028, 6.137], [7.659, 3.242, 11.359], [6.513, 5.551, 11.077], [6.75, 5.894, 5.408], [2.948, 5.584, 9.29], [5.839, 9.439, 12.156], [1.043, 8.726, 6.344], [5.42, 8.079, 9.948], [2.514, 9.02, 5.784], [9.442, 9.755, 8.47], [2.317, 1.001, 13.603], [4.476, 9.098, 7.688], [3.611, 9.926, 10.657], [7.927, 3.803, 6.722], [3.072, 1.067, 15.04], [8.487, 1.21, 6.919], [7.951, 4.834, 11.167], [0.827, 1.506, 14.025], [0.017, 8.71, 9.094], [0.118, 7.028, 12.079], [3.513, 2.834, 6.128], [10.394, 2.633, 13.385], [8.526, 2.129, 12.12], [0.571, 7.324, 5.683], [4.574, 1.642, 6.501], [4.758, 7.742, 8.522], [4.582, 2.386, 12.139], [0.416, 4.086, 13.794], [6.019, 0.134, 9.852], [5.575, 1.418, 12.984], [0.358, 5.767, 6.122], [8.6, 5.31, 12.596], [2.078, 10.132, 12.75], [5.62, 6.753, 7.584], [9.351, 6.058, 8.648], [1.568, 5.753, 10.17], [8.839, 5.06, 9.839], [4.083, 9.208, 6.107], [4.054, 5.241, 10.436], [1.563, 6.523, 11.593], [9.804, 0.37, 7.341], [9.698, 7.396, 9.485], [4.896, 7.964, 5.383], [0.142, 5.61, 7.743], [4.504, 1.344, 8.106], [7.87, 0.674, 11.955], [2.547, 7.811, 11.61], [0.369, 1.413, 8.046], [4.37, 0.25, 5.683], [5.052, 5.284, 11.704], [9.456, 5.36, 5.387], [0.885, 9.344, 10.368], [3.315, 7.041, 8.688], [2.217, 9.374, 11.306], [6.607, 0.179, 12.862], [8.207, 6.273, 7.534], [3.06, 4.377, 6.442], [7.349, 2.369, 7.13], [6.169, 7.255, 17.274], [9.913, 5.045, 22.561], [6.416, 7.852, 22.616], [8.252, 10.096, 18.417], [1.166, 9.003, 22.185], [9.915, 10.295, 22.562], [8.163, 3.753, 22.19], [2.198, 5.605, 12.763], [1.165, 7.533, 20.795], [1.163, 5.009, 20.603], [2.913, 5.046, 22.557], [9.859, 8.88, 18.69], [8.798, 2.414, 13.755], [2.915, 1.17, 21.087], [8.105, 3.507, 16.932], [8.166, 9.002, 22.19], [6.411, 2.603, 22.617], [6.414, 1.166, 21.092], [1.164, 3.753, 22.185], [8.162, 2.282, 20.803], [2.675, 5.225, 15.259], [2.915, 6.42, 21.087], [8.113, 4.863, 18.504], [4.673, 10.259, 20.604], [6.382, 7.862, 15.429], [2.915, 7.856, 22.612], [4.67, 5.01, 20.605], [4.665, 3.753, 22.187], [2.734, 3.432, 18.334], [2.869, 6.022, 18.87], [1.067, 10.172, 18.453], [8.165, 7.532, 20.801], [10.128, 2.351, 11.78], [6.645, 8.882, 18.42], [8.164, 5.006, 20.607], [2.899, 7.122, 16.81], [9.96, 7.43, 17.27], [3.187, 1.782, 16.878], [4.667, 7.534, 20.799], [9.912, 1.167, 21.09], [4.732, 3.19, 16.85], [4.788, 6.37, 12.919], [9.904, 3.597, 18.791], [6.363, 6.079, 18.982], [8.164, 10.257, 20.607], [6.486, 2.234, 17.341], [6.414, 5.043, 22.564], [9.887, 0.923, 18.936], [6.366, 3.602, 18.784], [1.053, 6.087, 16.957], [1.163, 10.259, 20.603], [9.813, 2.29, 17.282], [9.918, 7.855, 22.613], [4.887, 10.018, 18.542], [4.668, 9.003, 22.188], [1.162, 2.282, 20.796], [1.151, 4.712, 18.512], [10.24, 6.342, 14.926], [6.511, 0.902, 18.972], [9.934, 6.154, 18.931], [6.416, 6.417, 21.091], [4.665, 2.284, 20.798], [9.914, 6.418, 21.089], [6.415, 10.293, 22.566], [2.916, 10.296, 22.556], [8.132, 6.412, 17.148], [2.912, 2.606, 22.611], [4.673, 5.927, 16.933], [4.53, 4.6, 18.449], [4.951, 0.719, 16.98], [9.915, 2.605, 22.614], [4.272, 8.361, 17.661], [9.484, 6.611, 13.308], [8.585, 8.064, 13.596], [7.133, 10.311, 14.351], [0.893, 4.95, 15.241], [2.996, 0.509, 18.739], [0.607, 3.718, 16.494], [8.19, 1.008, 16.98], [3.171, 7.688, 14.919], [3.341, 6.301, 13.888], [1.445, 8.575, 17.286], [8.777, 8.944, 16.389], [7.743, 8.792, 14.932]]}, "structure_after_r2SCAN": {"cell_angstrom": [10.5, 10.5, 28.0], "elements": "Si Si Si O O O O O Si O O O O O O O O O Si O Si O O O Si O O O O O Si O Si O O Si Si O Si Si Si O O O Si O O O Si O O Si O Si Si O O O O O O O O Si O O O Si Si O Si Si Hf O O Hf Hf O Hf O O O O O O Hf O Hf O Hf Hf O O Hf Hf O O O O Hf O O Hf O O O O Hf Hf Hf O Hf O O O O O Hf O O O O O Hf O Hf Hf O Hf O O O Hf O Hf O O O O O Hf O O O Ge O O Ge O O O O Ge O O Ge", "tags": "101000110010010110110100101010110101100011110110011011010001100101011000122122212221121222221212122211121121112211112121112121221111222221211121111111111111", "positions_angstrom": [[5.208, 9.474, 10.622], [5.356, 6.507, 6.002], [5.566, 1.534, 9.278], [4.18, 5.397, 5.841], [1.628, 4.806, 5.769], [1.114, 8.47, 7.936], [4.871, 2.209, 10.58], [4.927, 3.823, 12.541], [8.049, 5.33, 6.214], [6.78, 2.412, 8.667], [1.229, 0.644, 16.953], [6.089, 2.103, 6.15], [2.906, 4.525, 8.065], [3.136, 1.888, 12.602], [0.042, 10.028, 6.137], [7.774, 3.062, 11.286], [6.575, 5.353, 11.011], [6.75, 5.894, 5.408], [2.968, 5.57, 9.265], [5.776, 9.392, 12.148], [1.043, 8.726, 6.344], [5.443, 8.031, 9.947], [2.514, 9.02, 5.784], [9.442, 9.755, 8.47], [2.383, 0.8, 13.54], [4.476, 9.098, 7.688], [3.627, 9.878, 10.598], [7.927, 3.803, 6.722], [3.183, 0.705, 14.939], [8.487, 1.21, 6.919], [8.023, 4.662, 11.101], [0.911, 1.324, 14.022], [0.017, 8.71, 9.094], [0.177, 6.935, 12.072], [3.513, 2.834, 6.128], [10.485, 2.395, 13.277], [8.603, 1.918, 12.034], [0.571, 7.324, 5.683], [4.574, 1.642, 6.501], [4.758, 7.742, 8.522], [4.647, 2.284, 12.164], [0.54, 3.863, 13.595], [6.053, 0.085, 9.822], [5.672, 1.363, 13.05], [0.358, 5.767, 6.122], [8.657, 5.106, 12.555], [2.098, 9.966, 12.697], [5.62, 6.753, 7.584], [9.351, 6.058, 8.648], [1.586, 5.686, 10.134], [8.908, 4.993, 9.813], [4.083, 9.208, 6.107], [4.088, 5.175, 10.39], [1.611, 6.451, 11.541], [9.804, 0.37, 7.341], [9.704, 7.383, 9.502], [4.896, 7.964, 5.383], [0.142, 5.61, 7.743], [4.504, 1.344, 8.106], [7.89, 0.486, 11.959], [2.607, 7.72, 11.535], [0.369, 1.413, 8.046], [4.37, 0.25, 5.683], [5.109, 5.159, 11.624], [9.456, 5.36, 5.387], [0.886, 9.285, 10.382], [3.315, 7.041, 8.688], [2.253, 9.277, 11.227], [6.618, 0.055, 12.874], [8.207, 6.273, 7.534], [3.06, 4.377, 6.442], [7.349, 2.369, 7.13], [6.288, 6.732, 17.116], [10.038, 4.419, 22.392], [6.541, 7.226, 22.447], [8.378, 9.554, 18.232], [1.292, 8.377, 22.016], [10.04, 9.669, 22.393], [8.289, 3.126, 22.021], [2.239, 5.515, 12.701], [1.29, 6.907, 20.626], [1.288, 4.382, 20.434], [3.039, 4.419, 22.388], [9.968, 8.33, 18.545], [8.893, 2.229, 13.672], [3.04, 0.543, 20.918], [8.229, 2.994, 16.755], [8.292, 8.376, 22.021], [6.537, 1.976, 22.448], [6.539, 0.54, 20.923], [1.289, 3.127, 22.016], [8.287, 1.655, 20.634], [2.787, 4.944, 15.104], [3.041, 5.793, 20.918], [8.242, 4.304, 18.319], [4.798, 9.632, 20.435], [6.434, 7.53, 15.338], [3.041, 7.229, 22.443], [4.795, 4.383, 20.436], [4.79, 3.126, 22.018], [2.852, 2.901, 18.172], [2.99, 5.456, 18.715], [1.175, 9.637, 18.3], [8.29, 6.906, 20.632], [10.213, 2.045, 11.702], [6.766, 8.338, 18.275], [8.289, 4.38, 20.438], [3.01, 6.632, 16.69], [10.05, 6.914, 17.1], [3.311, 1.277, 16.786], [4.792, 6.907, 20.63], [10.038, 0.54, 20.92], [4.859, 2.677, 16.705], [4.883, 6.275, 12.82], [10.042, 3.023, 18.599], [6.473, 5.498, 18.81], [8.289, 9.63, 20.438], [6.612, 1.696, 17.15], [6.539, 4.417, 22.395], [10.0, 0.368, 18.759], [6.507, 3.036, 18.612], [1.161, 5.587, 16.826], [1.288, 9.632, 20.434], [9.957, 1.766, 17.056], [10.043, 7.228, 22.444], [5.016, 9.475, 18.382], [4.794, 8.377, 22.018], [1.288, 1.656, 20.626], [1.262, 4.17, 18.338], [10.326, 6.032, 14.86], [6.642, 0.349, 18.796], [10.048, 5.582, 18.756], [6.541, 5.79, 20.922], [4.79, 1.657, 20.628], [10.039, 5.792, 20.919], [6.54, 9.667, 22.396], [3.041, 9.669, 22.386], [8.236, 5.887, 16.989], [3.038, 1.979, 22.442], [4.804, 5.406, 16.769], [4.676, 4.072, 18.271], [5.062, 0.19, 16.832], [10.04, 1.978, 22.445], [4.394, 7.799, 17.592], [9.56, 6.394, 13.247], [8.637, 7.838, 13.516], [7.146, 10.063, 14.342], [1.01, 4.605, 15.1], [3.113, -0.046, 18.609], [0.713, 3.268, 16.282], [8.33, 0.502, 16.814], [3.31, 7.422, 14.898], [3.45, 6.114, 13.776], [1.546, 8.055, 17.152], [8.834, 8.489, 16.29], [7.759, 8.506, 14.838]]}, "run_times": ["melt and quench of 2 cells with the learned potential PET-MAD, 64 runs (156 atoms): 2,518 to 5,607 s each on 4 vCPUs (AMD EPYC, Intel Xeon).", "r²SCAN relaxation, 128 runs (156 atoms): 89 to 1,239 s each on 16 vCPUs (AMD EPYC, Intel Xeon).", "HSE06 single point, 3 runs (156 atoms): 444 to 1,556 s each on 16 vCPUs (AMD EPYC, Intel Xeon)."]}